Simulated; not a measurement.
{"formula": "Na4Ca2SiP4", "space_group": "Cc", "property": "refractive index and optical absorption", "method": {"name": "r²SCAN by independent particles, moved to HSE06's gap, without excitons, local fields, phonons or spin–orbit coupling", "program": "dft", "known_error": "In our tests on 54 crystals with direct gaps over 1.2 eV, it missed the refractive index measured below the gap by 3% on average, while Abbe numbers were about a quarter too high, and absorption near the edge was often only half the measured."}, "notes": ["The onsets share the error of HSE06's gap. In our tests on 150 semiconductors to which it gave 1 to 4 eV, HSE06 missed the measured gap by 0.3 eV on average, and was up to about 1 eV too narrow in ionic ones.", "The remaining notes are on the crystal's structure and ground state.", "The gap in r²SCAN is typically 20 to 30% too narrow, by our tests."], "caution": "Some of these results are doubtful; see the notes after them.", "values": {"refractive_index_at_long_wavelengths": 2.54, "electronic_permittivity": 6.46, "refractive_index_at_589_nm": 2.88, "refractive_index_at_589_nm_by_polarisation": {"at 34° from a": 2.84, "at 36° from c": 2.87, "along b": 2.93}, "birefringence_at_long_wavelengths": 0.042, "birefringence_at_589_nm": 0.092, "abbe_number": null, "onset_of_direct_absorption_at_1_per_μm_eV": 1.99, "onset_above_band_gap_eV": 0.29, "onset_of_direct_absorption_at_10_per_μm_eV": 3.01, "direct_absorption_at_589_nm_per_μm": 2.1, "efficiency_of_an_ideal_solar_cell_0.5_μm_thick_by_direct_absorption_percent": 20.9}, "structure": {"cell": {"a": 9.124, "b": 15.721, "c": 6.974, "beta": 92}, "sites": [["Na", "4a", 0, 0.0721, 0], ["Na", "4a", 0.0819, 0.4246, 0.5467], ["Na", "4a", 0.0821, 0.2346, 0.7079], ["Na", "4a", 0.2957, 0.3544, 0.0244], ["Ca", "4a", 0.0011, 0.2623, 0.2087], ["Ca", "4a", 0.2867, 0.025, 0.7038], ["Si", "4a", 0.2946, 0.1663, 0.3198], ["P", "4a", 0.0859, 0.0967, 0.408], ["P", "4a", 0.2872, 0.302, 0.423], ["P", "4a", 0.2936, 0.162, 0.9917], ["P", "4a", 0.494, 0.095, 0.4417]], "relaxed_in": "r²SCAN", "starting_structure": "a calculated one from the Materials Project"}, "ground_state": {"method": "r²SCAN", "program": "dft", "energy_above_hull_meV_per_atom": 0, "magnetic_order": "none"}, "notes_on_the_results": {"notes": ["Every transition is moved up by 0.37 eV, which makes the least direct gap 1.70 eV, as in HSE06. That is also its band gap.", "The transition across r²SCAN's least direct gap, at Γ, is weak: its Kane energy 2|p|²/m is 0.47 eV, as a mean over polarisations. The first transition at that point whose mean Kane energy is 1 eV or more lies 0.29 eV higher.", "Some polarisation reaches 1 per μm at 1.80 eV, and at 2.01 eV all of them do, a spread of 0.21 eV. The first polarisation lies nearly perpendicular to the ab plane and the last along b, 90° apart.", "Up to 9 eV, the mean ε₂, smoothed by 0.1 eV, has a peak of 9.7 at 4.7 eV.", "Light of 589 nm lies above the direct gap, so the index there is the real part of a complex one, which we haven't tested and which can change fast with the wavelength. The mean index rises by 0.2557 from 656 to 486 nm, for an Abbe number of 7.3, which doesn't count, since the crystal absorbs at or near those wavelengths.", "Sunlight (AM1.5G) offers 22.5 mA/cm² above the band gap of 1.70 eV, of which a film 500 nm thick on a mirror, with no reflection at its front, absorbs 16.4. With only the radiative loss of a perfect absorber with that gap, a film's efficiency would be 20.9%."]}, "run_times": {"this_property": ["HSE06 single point with band energies (22 atoms, 36 k-points, bands at 5 k-points): 38 s on 32 vCPUs (Intel Xeon).", "r²SCAN single point with independent-particle optics (22 atoms, 36 k-points, 193 bands, k·p interpolation between the k-points): 2.2 min on 4 vCPUs (Intel Xeon).", "r²SCAN single point with independent-particle optics (22 atoms, 36 k-points, 1 k-point for the optics, 52 empty bands): 81 s on 4 vCPUs (Intel Xeon).", "Together these used 34 vCPU-minutes."]}}